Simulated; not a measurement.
{"formula": "La3Pt2Al4", "space_group": "C2/m", "property": "Bader charges", "method": {"name": "r²SCAN, with Bader's analysis of the density", "program": "our DFT code", "known_error": "In our tests on over 100 crystals, our DFT code's and VASP's mean charges of an element differed by 0.01 e in the median, and by about 0.3 e at most, in perchlorates, where our DFT code's match a calculation with all the electrons."}, "notes": ["Sites are numbered by element in the order of the structure's list, and are given only where an element's atoms differ by 0.05 e or more.", "A Bader charge is not an oxidation state: in a salt it's usually smaller, and in an alloy it also counts how the atoms share the space.", "Our own script averages the atoms' charges, and gives any maximum of the density on a bond between two like atoms of a non-metal or metalloid to those atoms.", "Electrons between the atoms, as in an electride, count as an atom's unless the density has a maximum there.", "The values leave out spin–orbit coupling."], "structure": {"cell": {"a": 11.499, "b": 4.339, "c": 9.168, "beta": 111.02}, "sites": [["La", "2a", 0, 0, 0], ["La", "4i", 0.4018, 0, 0.3161], ["Pt", "4i", 0.3359, 0, 0.7], ["Al", "4i", 0.1578, 0, 0.4337], ["Al", "4i", 0.2703, 0, 0.9318]], "relaxed_in": "r²SCAN", "starting_structure": "a calculated one from the Alexandria database"}, "values": {"mean_charges_e": {"La": 1.37, "Pt": -3.12, "Al": 0.53}, "charges_of_unlike_sites_e": {"La1": 1.48, "La2": 1.32, "Al1": 1.2, "Al2": -0.14}, "mean_basin_volumes_Å3": {"La": 24.2, "Pt": 36.2, "Al": 17.1}}, "ground_state": {"method": "r²SCAN", "program": "our DFT code", "energy_above_hull_meV_per_atom": 60, "magnetic_order": "none"}, "run_times": {"this_property": ["Our DFT code, r²SCAN single point with Bader charges (9 atoms, 480 k-points): 15 s on 16 vCPUs (AMD EPYC)."]}}